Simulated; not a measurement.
{"formula": "Y4ZrIn5", "space_group": "P4/mmm", "property": "magnetic ground state among collinear orders", "method": {"name": "r²SCAN", "program": "dft", "known_error": "On metals with no moment on V to Ni or in an f shell in our tests, it told rightly whether a magnet has a net moment or is an antiferromagnet in 4 of 7, gave moments to 7 of 18 that have no magnetic order, and made weak magnets' moments several times too large. Its competing phases and elements may have used any of our builds. Put on one zero, their energies agreed within 0.13 meV per atom in nine of ten, but about one magnetic run in fifty ended in another state."}, "notes": ["The moments are spins alone, and a site's is that within a sphere whose radius is about 0.4 of its atom's shortest bond.", "A label such as Y1 counts that element's sites, in the structure's order."], "caution": "Some of these results are doubtful; see the notes after them.", "values": {"magnetic_order": "antiferromagnetic", "kind_of_order_is_decided_in_this_method": false, "net_moment_μB_per_formula_unit": 0.0, "site_moments_μB": {"Y1": [0.26, -0.26], "Y2": [0.25, -0.25]}, "list_of_orders": [{"order": "the ground state's order (spins opposed in all of the Y1–Y2 pairs at 4.50 Å, all of the Y2–Y2 pairs at 4.50 Å and all of the Y1–Y1 pairs at 8.59 Å)", "energy_meV_per_magnetic_atom": -3.4}, {"order": "spins opposed in all of the Y1–Y2 pairs at 4.50 Å, all of the Y2–Y2 pairs at 4.50 Å and none of the Y1–Y1 pairs at 8.59 Å", "energy_meV_per_magnetic_atom": -2.7}, {"order": "spins opposed in all of the Y1–Y2 pairs at 4.50 Å, none of the Y2–Y2 pairs at 4.50 Å and all of the Y1–Y1 pairs at 8.59 Å", "energy_meV_per_magnetic_atom": -1.9}, {"order": "parallel spins", "energy_meV_per_magnetic_atom": 0}]}, "structure": {"cell": {"a": 3.383, "c": 22.101}, "sites": [["Y", "2g", 0, 0, 0.1944], ["Y", "2g", 0, 0, 0.3981], ["Zr", "1a", 0, 0, 0], ["In", "1d", 0.5, 0.5, 0.5], ["In", "2h", 0.5, 0.5, 0.0926], ["In", "2h", 0.5, 0.5, 0.2965]], "relaxed_in": "r²SCAN", "starting_structure": "a calculated one from the Alexandria database"}, "ground_state": {"method": "r²SCAN", "program": "dft", "energy_above_hull_meV_per_atom": 30}, "notes_on_the_results": {"notes": ["By their coarse meshes of k-points, the list's energies can be several meV off.", "The magnetic order is undecided, since the lowest states are too close to rank with confidence. One of them has a net moment of 0.6 μB per formula unit, and the values are for another. Spins are parallel out to 3.38 Å, and opposed in all of the Y1–Y2 pairs at 4.50 Å and in all of the Y2–Y2 pairs at 4.50 Å. The spins form alternating (001) layers, 4.5 to 8.6 Å apart. DFT often gives a metal weak moments that the real one lacks, so this one's may not be real.", "This is the lowest state found from 32 collinear starts. The list's distances and energies, per Y, are from rougher runs with fewer k-points, on the structure relaxed from parallel spins. With the full k-points, and relaxed only where that promised a gain, this state lies 3.6 meV per Y below parallel spins. Relaxing this order promised next to no gain, so its structure is the one to which the parallel start relaxed. The list leaves out further states, from −1.8 up."]}}